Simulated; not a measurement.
{"material": "amorphous SiO₂/largely crystalline HfO₂ with an oxide layer of 75% Ca and 25% P", "family": "dipole layers between amorphous silica and largely crystalline hafnia", "design": {"dopant": "P", "codopant": "Ca", "share": 75}, "added_cations_1e14_per_cm2": {"Ca": 5.44, "P": 1.81}, "method": "Learned potentials made this structure. NEP89 quenched the two films, and PET-MAD relaxed them, and then, with every mass set to 25 u, melted the middle of the stack at 5000 K, held it at 3200 K for 4.5 ps, cooled it to 1400 K in 9 ps and then to 100 K, and relaxed it. r²SCAN at 500 eV (PAW, Γ point, dipole correction) then relaxed it for up to 12 steps, towards 0.12 eV/Å. Atoms tagged 0 stayed where the potentials put them, and those tagged 2 moved as one body. The undoped stacks' and crystalline oxides' values were calculated beforehand in the DFT code, with the same PAW files. A threshold shift is the vacuum step of a blank, which is the same stack with a layer of HfO₂, less this stack's. In trials with P alone, no chain of bonds joined the silica to the hafnia in 3 of 16 cells. The shift of such a cell is that of two separate faces with the oxide between them, and not of a bonded gate stack.", "check_against_measurements": "This method missed its check: for six elements, differences between mean shifts were 0.32 V off, where 0.25 was allowed and predicting no change gives 0.44. That supports a large change's direction, and not its size. The other quantities are unchecked. No measured shift was compared for Ca. No measured shift was compared for P.", "limits": "There is no silicon channel, gate metal or fixed charge, and the layer was put at the interface by hand. The potentials have no explicit long-range electrostatics. PET-MAD's energies favour large dipoles more than r²SCAN's do, so it probably exaggerates differences between layers. The slab's free faces can set its gap. The melt's height is fixed by an assumed volume for each oxide, which the added thickness mostly repeats.", "note": "This is one small glass. Its step scatters from glass to glass by 0.6 to 1.2 V, depending on the layer, so only the mean of many is a prediction. A state's shares are as the DFT code divides it among the atoms, and another division would give other shares.", "zero_of_the_shifts": "The blank only adds HfO₂ to HfO₂, which should shift nothing, yet its vacuum step lies 0.26 ± 0.05 V from that of the stack with no layer, for an unknown cause. So the zero of these shifts is unsure by about that much, and those from the blank were mostly more negative than the measured ones.", "threshold_shift_of_all_cells_V": {"mean": -0.69, "standard_error": 0.088, "cells": 128, "mean_from_the_stack_with_no_layer": -0.425}, "r2SCAN": {"vacuum_step_hafnia_less_silica_eV": -0.124, "slab_gap_eV": 3.76, "highest_filled_state_shares": {"O": 0.95, "Si": 0.0, "Hf": 0.05, "Ca": 0.0, "P": 0.0}, "lowest_empty_state_shares": {"O": 0.63, "Si": 0.14, "Hf": 0.03, "Ca": 0.19, "P": 0.01}, "threshold_shift_V": -1.152, "largest_force_left_eV_per_angstrom": 0.492, "dopants": {"Ca": {"effective_coordination_number": 4.29, "oxygen_bond_angstrom": 2.348, "share_of_its_oxygens_on_Si": 0.3, "share_of_its_oxygens_on_Hf": 0.5}, "P": {"effective_coordination_number": 3.94, "oxygen_bond_angstrom": 1.552, "share_of_its_oxygens_on_Si": 0.12, "share_of_its_oxygens_on_Hf": 0.38}}, "Si_O_Si_bridges": 46, "oxygens_on_one_Si": 5, "O_O_bonds": 0}, "structure_from_the_learned_potentials": {"cell_angstrom": [10.5, 10.5, 29.0], "elements": "O O O O O O Si O Si Si Si O O O O O Si Si Si O O O O O O Si Si Si O O O Si O O O O Si O O O O Si O O O O Si Si O O Si Si O O Si O O O O O Si Si Si Si O O O Si O O O Si O O Hf O O Hf Hf Hf O O O Hf O O O O Hf O O O Hf O O Hf O O O O Hf O Hf O O Hf O O O O O O Hf Hf Hf O Hf Hf O O O Hf Hf O Hf O O O Hf O Hf O O O O O O O O Hf Hf O O Hf O O O Ca O O O P O Ca O Ca Ca P O Ca O Ca O", "tags": "0100011001001011101011011001110111101000011011110111000011000001101010102222111211211221221221212221112212222111221111111222111212112121212222111111111111111111111", "positions_angstrom": [[2.609, 7.785, 8.23], [7.482, 4.195, 10.908], [5.663, 5.964, 8.447], [4.306, 8.141, 6.282], [8.296, 1.01, 6.118], [8.101, 8.407, 11.759], [8.082, 9.936, 11.229], [8.242, 5.737, 7.442], [5.286, 4.387, 8.381], [9.082, 4.269, 11.403], [10.488, 8.053, 6.396], [6.395, 3.799, 7.371], [3.564, 2.653, 12.265], [2.153, 3.563, 5.662], [5.159, 4.087, 9.98], [1.15, 9.53, 9.614], [3.726, 4.216, 12.894], [8.825, 5.439, 5.955], [1.264, 7.948, 9.128], [3.838, 4.085, 7.719], [4.656, 1.072, 10.202], [3.536, 4.463, 14.442], [0.274, 1.742, 5.952], [5.293, 4.577, 12.599], [7.263, 1.912, 14.353], [6.728, 1.001, 6.448], [0.624, 3.317, 6.196], [4.278, 9.609, 13.867], [8.005, 6.983, 9.583], [9.479, 10.466, 10.62], [6.477, 1.127, 8.076], [5.699, 0.267, 9.229], [0.278, 4.661, 12.038], [5.598, 8.738, 14.131], [6.24, 6.435, 11.313], [6.797, 8.0, 7.466], [0.581, 3.335, 9.317], [1.538, 8.068, 5.878], [9.853, 0.628, 8.146], [2.889, 5.972, 6.206], [6.051, 10.086, 6.025], [1.496, 5.346, 11.096], [0.821, 1.76, 9.864], [4.785, 4.361, 5.302], [6.85, 10.132, 10.203], [1.768, 4.222, 9.956], [4.715, 1.539, 11.779], [0.118, 0.294, 9.524], [9.567, 6.902, 5.658], [9.676, 3.845, 9.924], [7.586, 1.918, 12.818], [7.782, 6.937, 11.175], [9.976, 4.324, 5.626], [4.895, 9.647, 8.346], [7.15, 6.618, 8.259], [6.222, 2.207, 5.465], [3.02, 8.632, 13.371], [1.227, 6.807, 10.336], [7.487, 4.775, 5.193], [0.604, 3.731, 7.75], [3.409, 4.463, 6.185], [5.507, 8.925, 7.028], [6.265, 3.812, 5.751], [6.032, 4.799, 11.173], [4.496, 0.254, 12.723], [0.049, 7.833, 8.047], [8.922, 2.817, 12.337], [2.859, 7.511, 6.646], [8.777, 5.902, 11.983], [9.984, 9.557, 6.047], [7.965, 0.314, 12.592], [9.77, 0.587, 6.539], [8.861, 3.678, 21.793], [1.868, 8.929, 21.8], [7.112, 10.343, 22.279], [3.612, 1.283, 23.807], [5.388, 5.27, 18.216], [3.094, 9.084, 16.731], [2.11, 3.266, 19.556], [5.363, 2.43, 23.381], [4.013, 7.281, 16.653], [6.915, 2.589, 19.058], [3.617, 8.974, 23.759], [0.246, 0.846, 18.336], [9.212, 10.088, 18.0], [1.864, 6.207, 21.991], [7.114, 6.534, 23.803], [0.23, 10.172, 20.113], [7.113, 5.093, 22.277], [1.864, 3.679, 21.796], [9.065, 7.272, 17.897], [5.366, 3.676, 21.794], [3.613, 10.342, 22.282], [6.961, 6.071, 16.014], [8.863, 8.927, 21.797], [7.312, 6.156, 17.897], [0.115, 6.533, 23.805], [5.362, 0.956, 21.993], [7.114, 1.284, 23.803], [0.043, 7.622, 19.849], [0.134, 6.08, 18.41], [0.065, 4.865, 20.039], [8.862, 2.43, 23.378], [3.615, 3.725, 23.753], [1.78, 7.299, 18.065], [1.866, 7.678, 23.383], [1.864, 0.957, 21.992], [0.113, 1.285, 23.805], [3.615, 6.532, 23.803], [0.861, 2.775, 14.913], [6.966, 0.838, 16.848], [3.748, 7.622, 19.669], [0.113, 10.344, 22.281], [3.614, 5.093, 22.277], [8.796, 8.825, 19.413], [8.771, 4.713, 18.075], [5.414, 3.896, 19.729], [3.541, 6.176, 18.348], [6.842, 7.788, 19.044], [2.153, 4.706, 18.146], [3.603, 4.897, 20.172], [5.364, 7.679, 23.379], [1.864, 2.43, 23.381], [0.113, 8.975, 23.756], [5.294, 9.028, 19.713], [3.548, 10.06, 20.261], [7.211, 4.922, 20.193], [8.863, 0.954, 21.991], [1.808, 8.75, 19.72], [5.362, 8.927, 21.794], [5.519, 1.294, 17.986], [10.419, 2.324, 19.672], [5.364, 6.205, 21.988], [4.962, 2.663, 16.778], [7.111, 8.976, 23.753], [1.768, 9.91, 18.022], [7.114, 3.727, 23.755], [7.046, 10.088, 20.122], [0.11, 3.726, 23.752], [0.113, 5.094, 22.278], [8.864, 7.679, 23.382], [8.864, 6.206, 21.991], [1.854, 2.073, 17.98], [8.78, 3.528, 19.68], [0.398, 4.806, 16.319], [1.552, 8.767, 15.391], [9.775, 2.433, 16.849], [7.18, 10.226, 15.062], [9.101, 3.935, 14.928], [4.705, 9.874, 17.91], [0.681, 7.664, 13.342], [1.49, 8.838, 13.846], [4.048, 2.446, 19.439], [10.088, 5.889, 14.093], [2.81, 5.292, 12.041], [5.166, 6.491, 14.821], [0.702, 1.842, 12.873], [10.276, 3.467, 15.801], [1.036, 10.208, 13.349], [2.845, 3.228, 16.235], [6.223, 2.127, 11.944], [7.311, 3.071, 16.208], [3.82, 10.274, 15.278]]}, "structure_after_r2SCAN": {"cell_angstrom": [10.5, 10.5, 29.0], "elements": "O O O O O O Si O Si Si Si O O O O O Si Si Si O O O O O O Si Si Si O O O Si O O O O Si O O O O Si O O O O Si Si O O Si Si O O Si O O O O O Si Si Si Si O O O Si O O O Si O O Hf O O Hf Hf Hf O O O Hf O O O O Hf O O O Hf O O Hf O O O O Hf O Hf O O Hf O O O O O O Hf Hf Hf O Hf Hf O O O Hf Hf O Hf O O O Hf O Hf O O O O O O O O Hf Hf O O Hf O O O Ca O O O P O Ca O Ca Ca P O Ca O Ca O", "tags": "0100011001001011101011011001110111101000011011110111000011000001101010102222111211211221221221212221112212222111221111111222111212112121212222111111111111111111111", "positions_angstrom": [[2.609, 7.785, 8.23], [7.461, 4.367, 10.768], [5.663, 5.964, 8.447], [4.306, 8.141, 6.282], [8.296, 1.01, 6.118], [7.979, 8.494, 11.79], [8.003, 10.025, 11.254], [8.242, 5.737, 7.442], [5.286, 4.387, 8.381], [9.04, 4.396, 11.343], [10.488, 8.053, 6.396], [6.395, 3.799, 7.371], [3.552, 2.811, 12.15], [2.153, 3.563, 5.662], [5.11, 4.128, 9.978], [1.14, 9.573, 9.593], [3.735, 4.327, 12.849], [8.825, 5.439, 5.955], [1.262, 7.995, 9.119], [3.838, 4.085, 7.719], [4.592, 1.214, 10.051], [3.53, 4.53, 14.4], [0.274, 1.742, 5.952], [5.301, 4.67, 12.566], [7.116, 2.165, 14.252], [6.728, 1.001, 6.448], [0.624, 3.317, 6.196], [4.174, 10.081, 13.866], [7.986, 7.072, 9.562], [9.396, 10.432, 10.565], [6.477, 1.127, 8.076], [5.656, 0.305, 9.212], [0.237, 4.771, 11.975], [5.452, 9.264, 14.387], [6.159, 6.54, 11.251], [6.797, 8.0, 7.466], [0.554, 3.376, 9.322], [1.538, 8.068, 5.878], [9.853, 0.628, 8.146], [2.889, 5.972, 6.206], [6.051, 10.086, 6.025], [1.482, 5.412, 11.063], [0.74, 1.809, 9.888], [4.785, 4.361, 5.302], [6.751, 10.201, 10.248], [1.758, 4.246, 9.962], [4.696, 1.719, 11.613], [0.077, 0.318, 9.554], [9.567, 6.902, 5.658], [9.658, 3.951, 9.876], [7.517, 2.059, 12.74], [7.702, 7.044, 11.141], [9.976, 4.324, 5.626], [4.895, 9.647, 8.346], [7.15, 6.618, 8.259], [6.222, 2.207, 5.465], [2.974, 8.981, 13.399], [1.223, 6.863, 10.316], [7.487, 4.775, 5.193], [0.604, 3.731, 7.75], [3.409, 4.463, 6.185], [5.507, 8.925, 7.028], [6.265, 3.812, 5.751], [6.0, 4.895, 11.128], [4.499, 0.429, 12.528], [0.049, 7.833, 8.047], [8.856, 2.942, 12.231], [2.859, 7.511, 6.646], [8.729, 6.025, 11.919], [9.984, 9.557, 6.047], [7.926, 0.462, 12.571], [9.77, 0.587, 6.539], [8.242, 4.315, 21.424], [1.249, 9.566, 21.43], [6.492, 10.979, 21.909], [2.992, 1.92, 23.438], [4.736, 5.953, 17.906], [2.731, 9.759, 16.483], [1.563, 3.721, 19.307], [4.744, 3.067, 23.012], [3.398, 7.887, 16.363], [6.499, 3.006, 19.357], [2.997, 9.611, 23.389], [-0.274, 1.353, 17.977], [8.691, 10.482, 17.473], [1.245, 6.844, 21.621], [6.495, 7.17, 23.433], [-0.429, 10.696, 19.716], [6.494, 5.729, 21.907], [1.244, 4.316, 21.426], [8.414, 7.748, 17.531], [4.747, 4.313, 21.425], [2.993, 10.979, 21.912], [6.419, 6.214, 15.837], [8.244, 9.564, 21.427], [6.7, 6.578, 17.756], [-0.505, 7.17, 23.435], [4.742, 1.592, 21.623], [6.494, 1.921, 23.433], [-0.636, 8.159, 19.502], [-0.565, 6.541, 18.037], [-0.539, 5.435, 19.702], [8.243, 3.067, 23.008], [2.995, 4.362, 23.383], [1.075, 7.632, 17.786], [1.246, 8.315, 23.013], [1.244, 1.594, 21.622], [-0.507, 1.922, 23.436], [2.996, 7.168, 23.434], [0.677, 3.351, 14.81], [6.685, 1.608, 16.773], [3.049, 8.136, 19.29], [-0.506, 10.98, 21.911], [2.994, 5.729, 21.907], [8.253, 9.341, 19.028], [8.152, 5.102, 17.733], [4.753, 4.361, 19.265], [2.845, 6.623, 17.983], [6.324, 8.348, 18.792], [1.798, 4.933, 17.699], [2.986, 5.49, 19.808], [4.745, 8.316, 23.009], [1.244, 3.066, 23.011], [-0.507, 9.612, 23.386], [4.621, 9.416, 19.418], [2.947, 10.559, 19.888], [6.558, 5.551, 19.734], [8.244, 1.591, 21.621], [1.179, 9.202, 19.388], [4.742, 9.564, 21.424], [5.509, 1.62, 18.198], [9.87, 2.837, 19.311], [4.745, 6.841, 21.618], [4.768, 3.371, 17.425], [6.492, 9.612, 23.383], [1.214, 10.302, 17.687], [6.494, 4.363, 23.385], [6.309, 10.784, 19.654], [-0.509, 4.363, 23.382], [-0.506, 5.731, 21.908], [8.245, 8.316, 23.012], [8.245, 6.843, 21.621], [1.397, 2.375, 17.748], [8.238, 4.016, 19.425], [-0.167, 5.389, 16.122], [1.182, 9.47, 15.114], [9.399, 2.904, 16.524], [7.262, 10.618, 15.361], [8.851, 4.368, 14.539], [4.361, 10.432, 17.637], [0.627, 8.06, 13.128], [1.381, 9.289, 13.587], [3.319, 2.943, 19.554], [9.887, 6.379, 13.931], [2.793, 5.401, 12.017], [4.722, 6.981, 14.743], [0.683, 2.271, 12.789], [9.946, 3.968, 15.542], [1.045, 10.584, 12.853], [2.715, 3.382, 16.21], [6.218, 2.271, 11.764], [6.904, 3.759, 15.882], [3.469, 10.982, 15.044]]}, "run_times": ["melt and quench of 2 cells with the learned potential PET-MAD, 64 runs (163 atoms): 2,156 to 5,299 s each on 4 vCPUs (AMD EPYC, Intel Xeon).", "r²SCAN relaxation, 128 runs (163 atoms): 114 to 1,486 s each on 16 vCPUs (AMD EPYC, Intel Xeon).", "HSE06 single point, 4 runs (163 atoms): 415 to 686 s each on 16 vCPUs (AMD EPYC, Intel Xeon)."]}